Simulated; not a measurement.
{"defect": "a dangling bond on Si, backed by three Si (a centre of the Pb family)", "passivant": "Cl", "place": "0.9 Å into the Si from interface 1, Si(001) under Si₂N₂O", "stack": "Si₂N₂O on Si(001)", "series": ["one dangling bond's passivants (at H119, a dangling bond on Si, backed by three Si (a centre of the Pb family)) in a stack of Si₂N₂O on Si(001), by the passivant", "Cl on the dangling bonds in a stack of Si₂N₂O on Si(001)"], "model": "The clean cell has 244 atoms and is 11.5 × 11.5 Å in the plane. It repeats 18 Å of Si and 10 Å of amorphous Si₂N₂O, with no vacuum. In the plane the Si has r²SCAN's lattice constant (a = 5.444 Å). The film is one small, fully bonded network of about 2.9 g/cm³, which stands in for the glass. The channel's atoms with one, two and three bonds to O or N number 2, 6 and 1 at interface 1, and 2, 6 and 1 at interface 2. The cell is one of 48 networks that were annealed by switching bonds under a model of springs, with eight H atoms on chosen sorts of site. The learned potential PET-MAD relaxed the lowest, and r²SCAN chose among eight for a low energy, a clean gap, a small field in the channel and a usual density. The first choice broke bonds as it aged, and this is a later one. The cell was aged until 47 anneals and pushes with PET-MAD proposed nothing that r²SCAN put 0.01 eV lower. r²SCAN then relaxed its atoms and its period. A real interface has many local structures, and this is only one.", "method": "Plane-wave PAW DFT in our DFT code, with waves that fade out about a cutoff of 510 eV and end at 561, the one k-point (¼, ¼, ¼) and 0.01 eV of Gaussian smearing. The meta-GGA r²SCAN and the screened hybrid HSE06 each relaxed all the atoms, at a fixed lattice. The learned potential PET-MAD, which knows no charge, relaxed 10 starts of the bare defect and 40 with the passivant, and proposed their forms. Rough neutral single points, and then the relaxed states' orbitals, suggested which charges could be stable with the Fermi level between about -1.5 and 2.7 eV on HSE06's scale below. No charge past ±4 was tried, nor past ±2 in a cell that differs from the clean one only by an O atom or an added H. r²SCAN relaxed the likeliest forms, and any that were built by rule, with the charge +1, 0 or −1 when bare and 0 with the passivant. In each charge that the passivated one held, it also relaxed any new form among the lowest two that another learned potential found from those forms and 32 or more distortions. For the passivated defect that search had two rounds, whose starts and forms are counted together, repeats included. The second had more and other distortions, and handed up to twice as many forms to r²SCAN. HSE06 relaxed the lowest of them, and further starts. Each charge's lowest state was then solved again with a free spin and a search for lower electronic states. A charge counts only if it stays at the defect, and its periodic images are removed by this study's own solution of Komsa and Pasquarello's model for layered dielectrics. The single points are only of the charges that HSE06 holds. So small a cell can't show a shallow level. A layer's band edges are calculated apart, in the same functional on a k-mesh, and lined up by the potential at its inner atoms. They are the bulk material's, and lack a thin layer's confinement, though a monolayer's are those of the lone sheet. A crystal's have r²SCAN's shift from spin–orbit coupling, which nothing else has, and a glass's lie in the tails of its bands. No energy has vibrations or temperature.", "known_errors": "Against 10 measured activation energies of H₂'s reaction with dangling bonds and of the H's loss, with zero-point terms, HSE06 was 0.35 eV off on average (16% of their size). That missed our marks, but beat predicting no change between like cases. The others' mean misses were: HISS 0.36 eV (17%), r²SCAN 0.39 eV (18%). At the Si and Ge of a channel, its barriers counted from H₂ in the gas were on average 0.33 eV too low (21%), and its energies to free an H atom 0.48 eV too high (18%). Some of the measured barriers count from H₂ dissolved in the oxide, which could move that first error by 0.1 eV (6%) either way. Those are all in Si, SiGe, SiC or SiO₂, and no other material's, passivant's or step's energy was checked. r²SCAN's anharmonic X–H stretches were on average 2.6% from 12 measured ones, some of them on free surfaces. That failed our check, as it did no better between like cases than predicting no change. Against 10 measured levels of dangling bonds at Si and SiC under SiO₂, HSE06 was 0.58 eV off on average (28% of the gap). That failed our check, as it did no better between like cases than predicting no change. On Si its +1/0 levels were on average 0.31 eV too low (28%), and its 0/−1 levels 0.13 eV too high (12%). On SiC those of a C adatom over a second-layer C, which may not be the measured centre, were 2.01 eV too high (62%). Against 46 measured levels of main-group defects in bulk crystals, placed in the middle of such stacks' channels, HSE06 gave a value for 43, and was 0.13 eV off on average (7% of the gap). That missed our marks, but beat predicting no change between like cases. Against 24 measured levels of transition metals placed likewise, HSE06 was 0.18 eV off on average (13% of the gap). That passed our check. Against 9 measured levels in insulators, which are less surely assigned, HSE06 gave a value for 7, and was 0.54 eV off on average (8% of the insulator's calculated gap), mostly too low. That missed our marks, but beat predicting no change between like cases. Against 36 measured valence offsets at insulators, HSE06 was 0.73 eV off on average (36% of their size), mostly too low. That missed our marks, but beat predicting no change between like cases. HSE06's isotropic hyperfine couplings were a median of 22% from 9 measured ones. That missed our marks, but beat predicting no change between like cases. A 4×4 k-mesh moved r²SCAN's formation energies of seven defects by up to 0.03 eV (about 1%) in a stack on Si that is 12 Å wide, and a Si vacancy's by 0.18 eV (about 5%) in one of 11 Å. The search for forms had one round unless the method says two, and it can miss a lower one, above all in a glass. After one round, a harder search put some charge over 0.1 eV lower in r²SCAN in 18 of 70 random defects, by 0.55 eV on average (19% of those formation energies) and up to 1.3. After two, a third round did so in 8 of 50 others, by 0.47 eV on average (23% of those formation energies) and up to 1.0. A state with fewer than two unpaired electrons had our DFT code's light search for lower electronic states, and its standard one lowered none of 180 such states. In 139 defects, VASP's r²SCAN levels on the same structures differed by 0.02 eV on average (0.8% of the first layer's HSE06 gap). In 73 cases drawn at random, a wider search from another seed found a passivated form over 0.1 eV lower in r²SCAN for 21, by up to 3.44 eV (74% of its binding energy). In 69 cases, VASP's r²SCAN binding energy on the same structures differed by 0.03 eV on average (0.5%).", "notes": ["The stack was built round an H atom at this site, so a larger passivant may have less room than one that was there as the insulator grew.", "In each charge the search preferred forms in which the passivant stays as a cap on that atom. One with other bonds can be lower.", "With the passivant: No other charge was run, as no form had an orbital at the defect that could take one in that range. This cell can't show a shallow level."], "conventions": "Edges, levels and orbitals count from each functional's own valence edge of Si, where that layer comes nearest to the bare defect. A built-in field makes that edge vary with depth, which moves any energy that changes the charge. A binding energy is what it takes to remove the passivant, and a reaction energy is negative where passivation gives energy off. An energy at an edge or at mid-gap has the Fermi level there in Si, and each defect in its lowest held charge. Atoms keep their numbers in the clean stack, added ones follow those, and z runs across the layers. Each near atom is at its periodic image nearest the defect, so a bond may cross the cell's edge. An IAO charge is an atom's charge in our DFT code's intrinsic atomic orbitals.", "band_edges_eV": {"HSE06": {"Si": {"valence": 0.0, "conduction": 1.13}, "amorphous Si₂N₂O": {"valence": -1.5, "conduction": 3.51}}, "HISS": {"Si": {"valence": 0.0, "conduction": 1.41}, "amorphous Si₂N₂O": {"valence": -1.79, "conduction": 4.09}}, "TASK": {"Si": {"valence": 0.0, "conduction": 1.0}, "amorphous Si₂N₂O": {"valence": -1.39, "conduction": 3.91}}, "r²SCAN": {"Si": {"valence": 0.0, "conduction": 0.76}, "amorphous Si₂N₂O": {"valence": -1.14, "conduction": 2.93}}, "G₀W₀ from HSE06, in the bulk crystal, on HSE06's scale, with no like correction to the defect's levels": {"known_error": "G₀W₀'s edges aren't shown to be better than the hybrids'. It has no vertex terms or vibrations, its gap of Si is 1.41 eV, or 26% over the 1.12 measured at room temperature, and a start from r²SCAN made seven crystals' gaps 6 to 15% narrower.", "Si": {"valence": -0.55, "conduction": 0.86}}}, "binding_energy_eV": {"against a free Cl atom": {"with both in charge 0": {"HSE06": 2.65, "HISS": 2.74, "r²SCAN": 2.78}, "at the valence edge": {"HSE06": 2.53, "HISS": 2.55, "r²SCAN": 2.78}, "at mid-gap": {"HSE06": 2.65, "HISS": 2.74, "r²SCAN": 2.78}, "at the conduction edge": {"HSE06": 2.63, "HISS": 2.73, "r²SCAN": 2.78}}}, "reaction_energy_at_mid-gap_eV": {"exchanging atoms with Cl₂ molecules": {"HSE06": -1.35, "HISS": -1.54, "r²SCAN": -1.48}, "from HCl, giving off 1/2 H₂": {"HSE06": -0.37, "HISS": -0.52, "r²SCAN": -0.51}}, "effect on the gap of Si": {"bare, it has a deep level in the gap; with the passivant, it is neutral across the gap": ["HSE06", "HISS"], "bare, it is neutral across the gap; with the passivant, it is neutral across the gap": ["r²SCAN"]}, "lowest_held_charges_as_the_Fermi_level_rises_through_that_gap": {"bare": {"HSE06": ["+1", "0", "−1"], "HISS": ["+1", "0", "−1"], "TASK": ["0", "−1"], "r²SCAN": ["0"]}, "passivated": {"HSE06": ["0"], "HISS": ["0"], "r²SCAN": ["0"]}}, "charge_transition_levels_eV": {"bare": {"+1/0": {"HSE06": 0.13, "HISS": 0.19, "TASK": -0.1, "r²SCAN": -0.09}, "0/−1": {"HSE06": 1.1, "HISS": 1.4, "TASK": 0.98, "r²SCAN": 0.86}}, "passivated": "No deep level was found."}, "agreement_of_the_functionals": {"spread_of_the_binding_energy_at_mid-gap": "0.13 eV, or 5% of HSE06's binding energy", "all_give_the_reaction_with_the_elements_one_sign": true, "all_give_one_effect_on_the_gap": false}, "bare_at_mid-gap_in_HSE06": [{"charge": "0", "net_spin_moment_mu_B": 1, "atoms": [{"atom": "Si115", "bonds_angstrom": {"Si100": 2.343, "Si106": 2.411, "Si118": 2.439}, "bond_angles_degrees": [103.2, 111.0, 120.8], "iao_charge": -0.06, "iao_charge_in_the_clean_stack": 0.1}], "largest_move_of_a_host_atom_angstrom": {"within 5 Å": 0.09, "beyond": 0.03}, "hirshfeld_spins": {"Si115": 0.55}, "hyperfine_couplings_MHz": [{"atom": "Si115", "isotope": "Si-29", "isotropic": -267.2, "principal_values": [-408.2, -197.5, -195.8]}, {"atom": "Si116", "isotope": "Si-29", "isotropic": -53.7, "principal_values": [-65.4, -48.3, -47.5]}, {"atom": "Si92", "isotope": "Si-29", "isotropic": -43.7, "principal_values": [-52.2, -40.2, -38.8]}, {"atom": "Si118", "isotope": "Si-29", "isotropic": 21.0, "principal_values": [14.1, 23.5, 25.5]}], "localised_orbitals": [{"eV": -0.04, "spin": "up", "filling": 1.0, "share_on_the_near_atoms": 0.67, "largest_shares": {"Si115": 0.33, "Si116": 0.06, "Si118": 0.05}}, {"eV": 1.51, "spin": "down", "filling": 0.0, "share_on_the_near_atoms": 0.41, "largest_shares": {"Si115": 0.21}}], "included_correction_for_periodic_images_eV": 0.0}], "passivated_in_HSE06": [{"charge": "0", "net_spin_moment_mu_B": 0, "atoms": [{"atom": "Cl245", "bonds_angstrom": {"Si115": 2.093}, "iao_charge": -0.22}, {"atom": "Si115", "bonds_angstrom": {"Cl245": 2.093, "Si100": 2.338, "Si118": 2.43, "Si106": 2.436}, "bond_angles_degrees": [88.6, 101.0, 106.9, 114.3, 120.3, 121.3], "iao_charge": 0.25, "iao_charge_in_the_clean_stack": 0.1}], "new_bonds_angstrom": {"Si115–Cl245": 2.09}, "largest_move_of_a_host_atom_angstrom": {"within 5 Å": 0.33, "beyond": 0.07}, "included_correction_for_periodic_images_eV": 0.0, "near_atoms_angstrom": {"Si115": [-0.43, 0.66, -0.69], "Cl245": [0.43, -0.66, 0.69], "Si100": [1.44, 0.34, -2.06], "Si118": [-0.41, 2.74, 0.56], "N136": [-1.99, -0.9, 2.13], "Si106": [-2.38, -0.02, -1.98], "O236": [-1.02, -2.94, 0.13], "Si190": [-1.34, -2.44, 1.63], "O237": [3.19, -0.36, 0.63], "Si109": [3.25, 0.78, -0.55], "N138": [0.84, 3.16, 1.74], "O239": [-0.1, -2.78, 2.61], "Si189": [3.16, -1.68, 1.56], "O224": [-0.14, -0.43, 3.91], "N173": [-1.92, 3.27, 1.2], "N161": [2.17, -1.41, 3.05], "Si196": [0.66, -1.85, 3.71], "Si92": [1.36, 2.14, -3.52], "Si98": [-2.48, 1.89, -3.41]}}], "higher_forms_with_the_passivant": {"charge 0": {"r²SCAN": [{"eV_higher": 0.81, "net_spin_moment_mu_B": 0, "new_bonds_angstrom": {"Si115–Cl245": 2.15, "Si116–N173": 1.83}, "broken_bonds_angstrom": {"Si116–Si118": 3.16}}]}}, "binding_energy_in_a_second_code_eV": {"about": "r²SCAN single points on the same structures, against a free Cl atom, with both cells in charge 0 and no correction for their images.", "VASP 6.6.1": 2.75, "our DFT code": 2.78}, "run_times": ["r²SCAN relaxation in our DFT code, 4 runs (243 to 244 atoms): 43 to 193 s each on 16 vCPUs (AMD EPYC, Intel Xeon).", "search of the defect's forms with the learned potential PET-MAD, 3 runs (243 to 244 atoms): 218 to 450 s each on 16 vCPUs (AMD EPYC, Intel Xeon).", "r²SCAN single point with a search for lower states in our DFT code, 4 runs (243 to 244 atoms): 87 to 298 s each on 16 vCPUs (AMD EPYC, Intel Xeon).", "r²SCAN rough single points on the proposed forms in our DFT code, 2 runs (243 to 244 atoms): 18 to 52 s each on 16 vCPUs (AMD EPYC).", "HSE06 relaxation in our DFT code, 4 runs (243 to 244 atoms): 241 to 721 s each on 16 vCPUs (AMD EPYC, Intel Xeon).", "HSE06 single point with a search for lower states in our DFT code, 4 runs (243 to 244 atoms): 364 to 459 s each on 32 vCPUs (AMD EPYC).", "HISS single point with a search for lower states in our DFT code, 3 runs (243 atoms): 41 to 49 s each on one H200.", "HISS single point with a search for lower states in our DFT code (244 atoms): 365 s on 32 vCPUs (AMD EPYC).", "TASK single point with a search for lower states in our DFT code, 4 runs (243 to 244 atoms): 88 to 251 s each on 16 vCPUs (AMD EPYC, Intel Xeon).", "r²SCAN relaxation in our DFT code, 2 runs (244 atoms): 19 to 25 s each on one H100.", "relaxations with a learned potential, and not DFT, 2 runs (244 atoms): 4 to 5 s each on one shared H100.", "r²SCAN single point with a search for lower states in our DFT code (244 atoms): 11 s on one H100.", "HSE06 relaxation in our DFT code (244 atoms): 16 s on one H100.", "HSE06 single point with a search for lower states in our DFT code (244 atoms): 35 s on one H100.", "HISS single point with a search for lower states in our DFT code (244 atoms): 59 s on one H100."]}